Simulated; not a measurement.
{"formula": "AmS", "space_group": "Fm-3m", "property": "optical response and colour of a metal", "method": {"name": "r²SCAN", "program": "dft", "known_error": "In our tests on 21 metals, its reflectance near 633 nm missed the measured one by 4 percentage points in the median, but by 19 to 28 in copper, TiN and AuAl₂, and in an earlier test by 38 in VN."}, "notes": ["The spectrum is that of independent particles, without local fields or spin–orbit coupling. The free electrons' damping isn't calculated, but taken as 0.1 eV. The transitions between bands are smeared by 0.1 eV, and their lifetimes, which would smooth peaks and dips, are left out.", "A reflectance is a flat surface's at normal incidence, and the colour is that of its mirror reflection in daylight. They and ε are means over polarisations. The film is free-standing and has that mean ε, and the sunlight is AM1.5G. The sphere is far smaller than the wavelength, and a value for a range is a mean over photon energy.", "These are the figures of the magnetic order that is given, and can change much with that order. The plasma energy and colour can be far off if the moments are false. Correlation, which makes the electrons of a narrow f band heavier, is left out, so the real plasma energies are probably lower. r²SCAN misplaces the f levels of Am, so the transitions from or to them are unreliable.", "The lowest plasmon is taken as the first energy at which ε₁ rises through zero with an ε₂ under 2, or under 5 if that zero is sharp. The strongest peak of energy loss can lie far higher. Over 8 eV ε₁ often grazes zero, so the plasmon can be many eV wide, and another zero could have counted. Its energy hasn't been tested against measurement.", "The remaining notes are on the crystal's structure and ground state.", "Nearly all the compounds of Am from which the hull is built are copies of like elements' compounds, so a missing competing phase is likelier than usual.", "A partly filled 5f shell has several states in r²SCAN, and a calculation can end in one that is up to 0.1 eV per atom above the lowest, with another gap and another ranking of the magnetic orders. In our tests, r²SCAN's volumes for metals with moments on americium ran from 4 to 15% too large. In our tests against measurement, r²SCAN bound trivalent americium too weakly, by about 0.8 eV for each Am atom, and tetravalent by 0.4. So it can make americium divalent where it really isn't.", "The ground state's moments on americium are the spins alone, without the orbital moments that spin–orbit coupling brings. In trivalent americium, the usual kind, the orbital moment cancels the spin, so americium may really have no moment.", "DFT can miss strong correlation in the 5f bands of americium, so the real states at the Fermi level may be quite different.", "r²SCAN can give a metal moments that are too large, or that the real one lacks, and can choose the wrong order."], "values": {"unscreened_plasma_energy_of_free_electrons_eV": 1.74, "lowest_plasmon_eV": 12.84, "interband_onset_eV": null, "reflectance_percent": {"450 nm": 20, "550 nm": 26, "633 nm": 32, "650 nm": 33}, "permittivity_at_633_nm": {"ε1": 1.7, "ε2": 7.0}, "interband_ε2": {"0.5 eV": 20, "0.75 eV": 13, "1 eV": 9.1, "1.25 eV": 8.0, "1.5 eV": 12, "2 eV": 6.7, "3 eV": 3.6, "5 eV": 4.2}, "colour_CIELAB": {"L*": 59, "a*": 3, "b*": 11, "C*": 11}, "sunlight_absorbed_by_an_opaque_piece_percent": 67, "daylight_through_a_10_nm_film_percent": 58, "absorption_of_a_small_sphere_in_water_um2_per_um3": {"400 to 700 nm": 20, "700 to 1350 nm": 9.1}, "mean_interband_ε2_from_800_to_2500_nm": 11}, "structure": {"cell": {"a": 5.788}, "sites": [["Am", "4a", 0, 0, 0], ["S", "4b", 0.5, 0.5, 0.5]], "relaxed_in": "r²SCAN", "starting_structure": "a guess, made by putting other elements into another crystal's structure, with its cell estimated from like compounds, by learned potentials and a fit to DFT's volumes"}, "ground_state": {"method": "r²SCAN", "program": "dft", "energy_above_hull_meV_per_atom": 0, "magnetic_order": "ferromagnetic"}, "notes_on_the_results": {"notes": ["The mean ε₁ first rises through zero at 0.78 eV, but with an ε₂ of 13 that is too damped to count as a plasmon. The lowest zero that is sharp, or has little loss, is the plasmon at 12.84 eV.", "Up to 8 eV, the mean ε₂ of the transitions between bands has a local peak of 12 at 1.5 eV. It is already over 1 at 0.3 eV, the lowest energy that is looked at, so no onset is given. A clear window, in which it stays under 1 just above the plasmon, is looked for only where the plasmon lies under 5 eV.", "Between 0.5 and 5 eV, a small sphere of it in water absorbs with its most prominent peak at 2.56 eV, where its cross-section for each volume is 21 μm² per μm³ and ε is 2.6 + 4.6i. By 5 eV that cross-section has risen further, to 29. The sphere's plasmon needs ε₁ near −3.5 and a small ε₂.", "The remaining notes are on the crystal's structure and ground state.", "Spin–orbit coupling takes the ground state's density of states at the Fermi level from 0.33 to 0.42 per eV per atom."]}, "run_times": {"this_property": ["r²SCAN single point with independent-particle optics (2 atoms, 16×16×16 k-mesh, 27 empty bands, k·p interpolation between the k-points, spin-polarised): 6.7 min on 4 vCPUs (Intel Xeon)."]}}